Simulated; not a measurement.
{"formula": "Li2CdGeS4", "space_group": "Pmn2_1", "property": "effective masses", "method": {"name": "r²SCAN without spin–orbit coupling or phonons, as the bare bands' conductivity masses, averaged over each edge's carriers at 300 K", "program": "The DFT code and BoltzTraP2 26.3.1", "known_error": "In our tests against HSE06 with spin–orbit coupling, r²SCAN's mean masses were 8% off for the electrons of 12 semiconductors and 13% off for the holes of nine, which were mostly too light."}, "notes": ["A carrier's mass is the harmonic mean over directions.", "The distance to the next band is the least at one k-point, among the states within 0.1 eV of the edge.", "The remaining notes are on the crystal's structure and ground state.", "The gap in r²SCAN is typically 20 to 30% too narrow, by our tests."], "structure": {"cell": {"a": 7.775, "b": 6.856, "c": 6.403}, "sites": [["Li", "4b", 0.2462, 0.1703, 0], ["Cd", "2a", 0, 0.3513, 0.4987], ["Ge", "2a", 0, 0.6738, 1.001], ["S", "2a", 0, 0.365, 0.8981], ["S", "2a", 0, 0.6926, 0.3473], ["S", "4b", 0.2289, 0.8319, 0.8797]], "relaxed_in": "r²SCAN", "starting_structure": "a measured one from the Crystallography Open Database"}, "values": {"electron_mass_mₑ": 0.31, "electron_masses_by_direction_mₑ": {"along a": 0.22, "along b": 0.38, "along c": 0.39}, "electron_density_of_states_mass_mₑ": 0.31, "effective_density_of_conduction_states_at_300_K_per_cm3": 4.3e+18, "conduction_bottom_at": "Γ", "distance_to_the_next_conduction_band_eV": 0.43, "hole_mass_mₑ": 1.6, "hole_masses_by_direction_mₑ": {"along a": 0.73, "along c": 3.3, "along b": 5.2}, "hole_density_of_states_mass_mₑ": 2.2, "effective_density_of_valence_states_at_300_K_per_cm3": 8.4e+19, "valence_top_at": "Γ", "distance_to_the_next_valence_band_eV": 0.01}, "ground_state": {"method": "r²SCAN", "program": "dft", "energy_above_hull_meV_per_atom": 0, "magnetic_order": "none"}, "run_times": {"this_property": ["r²SCAN single point with band energies, 6 runs (16 atoms, 36 k-points): from 8 s (bands at 39 k-points) to 30 s (bands at 320 k-points) on 16 vCPUs (AMD EPYC), summing to 2.2 min.", "BoltzTraP2, band interpolation and Boltzmann transport (16 atoms, 8 bands, 564 irreducible k-points): 19 s on 4 vCPUs (AMD EPYC).", "Together these used 37 vCPU-minutes."]}}